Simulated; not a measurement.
{"formula": "Li4(BH4)(NH2)3", "space_group": "I2_13", "property": "infrared spectrum", "method": {"name": "r²SCAN, from the harmonic vibrations at Γ and the Born charges", "program": "dft", "known_error": "In our tests of r²SCAN on 200 measured infrared and Raman lines of 41 crystals, half of the frequencies were within 1.6% and nine in ten within 7%, soft ones worst, but no intensity was compared with a measurement."}, "notes": ["By symmetry, the optical modes are 17A + 17E, seen in Raman spectra alone; and 54T, seen in both Raman and infrared spectra.", "Only a few kinds of bond are examined in naming a mode's motion, so it may also stretch others.", "The lines are at their harmonic, transverse frequencies. Stability away from Γ wasn't calculated. Intensities are areas, averaged over directions and for a mole of the formula as it's written. A relative one has the largest as 100, and is null where symmetry forbids the line. Only the main shares of the kinetic energy are given.", "Harmonic stretches of bonds to H lie several per cent above the real ones.", "The remaining notes are on the crystal's structure and ground state.", "The gap in r²SCAN is typically 20 to 30% too narrow, by our tests."], "caution": "The crystal's structure or ground state is in some doubt; see the notes after the results.", "values": {"infrared_active_lines": 54, "strongest_line_cm-1": 387, "its_intensity_km_per_mol": 1036, "total_intensity_km_per_mol": 4906, "highest_polar_longitudinal_frequency_cm-1": 3496, "lines": [{"frequency_cm-1": 100, "symmetry": "T", "relative_intensity": 0, "raman_active": true, "kinetic_energy": "N 42%, Li 36%, H 17%"}, {"frequency_cm-1": 132, "symmetry": "T", "relative_intensity": 0, "raman_active": true, "kinetic_energy": "N 46%, H 30%, Li 21%", "motion": "shifts NH₂ groups"}, {"frequency_cm-1": 133, "symmetry": "T", "relative_intensity": 1, "raman_active": true, "kinetic_energy": "Li 29%, B 28%, N 27%"}, {"frequency_cm-1": 144, "symmetry": "T", "relative_intensity": 0, "raman_active": true, "kinetic_energy": "N 37%, Li 25%, B 19%"}, {"frequency_cm-1": 155, "symmetry": "E", "relative_intensity": null, "raman_active": true, "kinetic_energy": "N 43%, Li 30%"}, {"frequency_cm-1": 159, "symmetry": "T", "relative_intensity": 0, "raman_active": true, "kinetic_energy": "Li 51%, N 30%, H 16%"}, {"frequency_cm-1": 180, "symmetry": "T", "relative_intensity": 9, "raman_active": true, "kinetic_energy": "Li 37%, N 22%, B 22%"}, {"frequency_cm-1": 181, "symmetry": "E", "relative_intensity": null, "raman_active": true, "kinetic_energy": "N 54%, H 27%", "motion": "shifts NH₂ groups"}, {"frequency_cm-1": 184, "symmetry": "A", "relative_intensity": null, "raman_active": true, "kinetic_energy": "N 62%", "motion": "shifts NH₂ groups"}, {"frequency_cm-1": 200, "symmetry": "T", "relative_intensity": 7, "raman_active": true, "kinetic_energy": "N 29%, Li 26%, H 24%"}, {"frequency_cm-1": 205, "symmetry": "A", "relative_intensity": null, "raman_active": true, "kinetic_energy": "B 36%, Li 27%, H 26%"}, {"frequency_cm-1": 207, "symmetry": "T", "relative_intensity": 8, "raman_active": true, "kinetic_energy": "B 30%, Li 28%, H 25%"}, {"frequency_cm-1": 225, "symmetry": "T", "relative_intensity": 0, "raman_active": true, "kinetic_energy": "H 47%, N 23%, Li 20%"}, {"frequency_cm-1": 240, "symmetry": "E", "relative_intensity": null, "raman_active": true, "kinetic_energy": "B 45%, H 36%", "motion": "shifts BH₄ groups"}, {"frequency_cm-1": 242, "symmetry": "T", "relative_intensity": 0, "raman_active": true, "kinetic_energy": "N 44%, Li 25%, H 22%"}, {"frequency_cm-1": 252, "symmetry": "T", "relative_intensity": 0, "raman_active": true, "kinetic_energy": "H 32%, Li 27%, N 24%"}, {"frequency_cm-1": 277, "symmetry": "A", "relative_intensity": null, "raman_active": true, "kinetic_energy": "N 56%, H 27%, Li 15%", "motion": "shifts NH₂ groups"}, {"frequency_cm-1": 295, "symmetry": "T", "relative_intensity": 0, "raman_active": true, "kinetic_energy": "Li 45%, H 31%, N 22%"}, {"frequency_cm-1": 303, "symmetry": "E", "relative_intensity": null, "raman_active": true, "kinetic_energy": "N 40%, Li 37%, H 19%"}, {"frequency_cm-1": 306, "symmetry": "T", "relative_intensity": 2, "raman_active": true, "kinetic_energy": "Li 41%, N 34%"}, {"frequency_cm-1": 311, "symmetry": "T", "relative_intensity": 6, "raman_active": true, "kinetic_energy": "Li 52%, H 31%"}, {"frequency_cm-1": 313, "symmetry": "T", "relative_intensity": 3, "raman_active": true, "kinetic_energy": "H 46%, Li 26%, N 17%"}, {"frequency_cm-1": 326, "symmetry": "T", "relative_intensity": 3, "raman_active": true, "kinetic_energy": "N 62%, H 21%", "motion": "shifts NH₂ groups"}, {"frequency_cm-1": 329, "symmetry": "T", "relative_intensity": 3, "raman_active": true, "kinetic_energy": "N 42%, Li 41%, H 18%"}, {"frequency_cm-1": 330, "symmetry": "A", "relative_intensity": null, "raman_active": true, "kinetic_energy": "N 41%, Li 38%, H 18%"}, {"frequency_cm-1": 334, "symmetry": "A", "relative_intensity": null, "raman_active": true, "kinetic_energy": "Li 44%, N 29%, H 27%"}, {"frequency_cm-1": 354, "symmetry": "E", "relative_intensity": null, "raman_active": true, "kinetic_energy": "H 53%, N 25%, Li 21%", "motion": "turns NH₂ groups"}, {"frequency_cm-1": 355, "symmetry": "T", "relative_intensity": 0, "raman_active": true, "kinetic_energy": "N 40%, H 32%, Li 27%"}, {"frequency_cm-1": 361, "symmetry": "T", "relative_intensity": 1, "raman_active": true, "kinetic_energy": "Li 52%, H 30%, N 17%"}, {"frequency_cm-1": 362, "symmetry": "A", "relative_intensity": null, "raman_active": true, "kinetic_energy": "H 61%, N 19%, Li 16%"}, {"frequency_cm-1": 363, "symmetry": "E", "relative_intensity": null, "raman_active": true, "kinetic_energy": "N 64%, Li 22%", "motion": "shifts NH₂ groups"}, {"frequency_cm-1": 365, "symmetry": "T", "relative_intensity": 30, "raman_active": true, "kinetic_energy": "Li 41%, H 32%, N 27%"}, {"frequency_cm-1": 379, "symmetry": "A", "relative_intensity": null, "raman_active": true, "kinetic_energy": "H 34%, Li 24%, N 22%"}, {"frequency_cm-1": 384, "symmetry": "T", "relative_intensity": 1, "raman_active": true, "kinetic_energy": "H 37%, Li 35%, N 24%"}, {"frequency_cm-1": 387, "symmetry": "T", "relative_intensity": 100, "raman_active": true, "kinetic_energy": "Li 46%, N 39%"}, {"frequency_cm-1": 396, "symmetry": "T", "relative_intensity": 2, "raman_active": true, "kinetic_energy": "H 59%, Li 31%"}, {"frequency_cm-1": 409, "symmetry": "E", "relative_intensity": null, "raman_active": true, "kinetic_energy": "H 61%, Li 26%"}, {"frequency_cm-1": 419, "symmetry": "T", "relative_intensity": 5, "raman_active": true, "kinetic_energy": "H 52%, Li 35%"}, {"frequency_cm-1": 427, "symmetry": "T", "relative_intensity": 61, "raman_active": true, "kinetic_energy": "H 45%, Li 32%, N 22%"}, {"frequency_cm-1": 439, "symmetry": "T", "relative_intensity": 0, "raman_active": true, "kinetic_energy": "H 44%, Li 40%"}, {"frequency_cm-1": 443, "symmetry": "A", "relative_intensity": null, "raman_active": true, "kinetic_energy": "Li 59%, H 24%, N 16%"}, {"frequency_cm-1": 449, "symmetry": "E", "relative_intensity": null, "raman_active": true, "kinetic_energy": "Li 58%, H 32%"}, {"frequency_cm-1": 479, "symmetry": "T", "relative_intensity": 48, "raman_active": true, "kinetic_energy": "Li 65%, H 18%, N 16%"}, {"frequency_cm-1": 483, "symmetry": "A", "relative_intensity": null, "raman_active": true, "kinetic_energy": "Li 45%, H 40%"}, {"frequency_cm-1": 502, "symmetry": "T", "relative_intensity": 7, "raman_active": true, "kinetic_energy": "Li 74%, H 17%"}, {"frequency_cm-1": 507, "symmetry": "E", "relative_intensity": null, "raman_active": true, "kinetic_energy": "Li 71%"}, {"frequency_cm-1": 522, "symmetry": "T", "relative_intensity": 5, "raman_active": true, "kinetic_energy": "Li 80%"}, {"frequency_cm-1": 528, "symmetry": "T", "relative_intensity": 0, "raman_active": true, "kinetic_energy": "Li 66%, H 22%"}, {"frequency_cm-1": 582, "symmetry": "T", "relative_intensity": 3, "raman_active": true, "kinetic_energy": "H 87%", "motion": "turns NH₂ groups"}, {"frequency_cm-1": 596, "symmetry": "T", "relative_intensity": 4, "raman_active": true, "kinetic_energy": "H 74%, Li 24%", "motion": "turns NH₂ groups"}, {"frequency_cm-1": 610, "symmetry": "E", "relative_intensity": null, "raman_active": true, "kinetic_energy": "H 92%", "motion": "turns NH₂ groups"}, {"frequency_cm-1": 661, "symmetry": "T", "relative_intensity": 9, "raman_active": true, "kinetic_energy": "H 83%", "motion": "turns NH₂ groups"}, {"frequency_cm-1": 662, "symmetry": "A", "relative_intensity": null, "raman_active": true, "kinetic_energy": "H 93%", "motion": "turns NH₂ groups"}, {"frequency_cm-1": 680, "symmetry": "T", "relative_intensity": 12, "raman_active": true, "kinetic_energy": "H 79%, Li 18%", "motion": "turns NH₂ groups"}, {"frequency_cm-1": 680, "symmetry": "E", "relative_intensity": null, "raman_active": true, "kinetic_energy": "H 86%", "motion": "turns NH₂ groups"}, {"frequency_cm-1": 695, "symmetry": "T", "relative_intensity": 0, "raman_active": true, "kinetic_energy": "H 82%", "motion": "turns NH₂ groups"}, {"frequency_cm-1": 733, "symmetry": "A", "relative_intensity": null, "raman_active": true, "kinetic_energy": "H 80%", "motion": "turns NH₂ groups"}, {"frequency_cm-1": 751, "symmetry": "T", "relative_intensity": 2, "raman_active": true, "kinetic_energy": "H 79%, Li 19%", "motion": "turns NH₂ groups"}, {"frequency_cm-1": 1087, "symmetry": "T", "relative_intensity": 6, "raman_active": true, "kinetic_energy": "H 83%, B 16%", "motion": "bends BH₄ groups"}, {"frequency_cm-1": 1090, "symmetry": "T", "relative_intensity": 0, "raman_active": true, "kinetic_energy": "H 84%, B 16%", "motion": "bends BH₄ groups"}, {"frequency_cm-1": 1091, "symmetry": "E", "relative_intensity": null, "raman_active": true, "kinetic_energy": "H 84%, B 16%", "motion": "bends BH₄ groups"}, {"frequency_cm-1": 1246, "symmetry": "A", "relative_intensity": null, "raman_active": true, "kinetic_energy": "H 86%", "motion": "bends BH₄ groups"}, {"frequency_cm-1": 1250, "symmetry": "T", "relative_intensity": 5, "raman_active": true, "kinetic_energy": "H 86%", "motion": "bends BH₄ groups"}, {"frequency_cm-1": 1293, "symmetry": "T", "relative_intensity": 1, "raman_active": true, "kinetic_energy": "H 100%", "motion": "bends BH₄ groups"}, {"frequency_cm-1": 1296, "symmetry": "E", "relative_intensity": null, "raman_active": true, "kinetic_energy": "H 100%", "motion": "bends BH₄ groups"}, {"frequency_cm-1": 1297, "symmetry": "T", "relative_intensity": 0, "raman_active": true, "kinetic_energy": "H 100%", "motion": "bends BH₄ groups"}, {"frequency_cm-1": 1531, "symmetry": "T", "relative_intensity": 14, "raman_active": true, "kinetic_energy": "H 92%", "motion": "bends NH₂ groups"}, {"frequency_cm-1": 1539, "symmetry": "T", "relative_intensity": 2, "raman_active": true, "kinetic_energy": "H 92%", "motion": "bends NH₂ groups"}, {"frequency_cm-1": 1545, "symmetry": "A", "relative_intensity": null, "raman_active": true, "kinetic_energy": "H 92%", "motion": "bends NH₂ groups"}, {"frequency_cm-1": 1548, "symmetry": "T", "relative_intensity": 2, "raman_active": true, "kinetic_energy": "H 92%", "motion": "bends NH₂ groups"}, {"frequency_cm-1": 1556, "symmetry": "E", "relative_intensity": null, "raman_active": true, "kinetic_energy": "H 92%", "motion": "bends NH₂ groups"}, {"frequency_cm-1": 2374, "symmetry": "A", "relative_intensity": null, "raman_active": true, "kinetic_energy": "H 100%", "motion": "stretches B–H symmetrically"}, {"frequency_cm-1": 2375, "symmetry": "T", "relative_intensity": 0, "raman_active": true, "kinetic_energy": "H 100%", "motion": "stretches B–H symmetrically"}, {"frequency_cm-1": 2410, "symmetry": "T", "relative_intensity": 65, "raman_active": true, "kinetic_energy": "H 91%", "motion": "stretches B–H antisymmetrically"}, {"frequency_cm-1": 2419, "symmetry": "T", "relative_intensity": 0, "raman_active": true, "kinetic_energy": "H 91%", "motion": "stretches B–H antisymmetrically"}, {"frequency_cm-1": 2423, "symmetry": "E", "relative_intensity": null, "raman_active": true, "kinetic_energy": "H 91%", "motion": "stretches B–H antisymmetrically"}, {"frequency_cm-1": 2435, "symmetry": "A", "relative_intensity": null, "raman_active": true, "kinetic_energy": "H 90%", "motion": "stretches B–H antisymmetrically"}, {"frequency_cm-1": 2443, "symmetry": "T", "relative_intensity": 38, "raman_active": true, "kinetic_energy": "H 90%", "motion": "stretches B–H antisymmetrically"}, {"frequency_cm-1": 3416, "symmetry": "T", "relative_intensity": 0, "raman_active": true, "kinetic_energy": "H 96%", "motion": "stretches N–H symmetrically"}, {"frequency_cm-1": 3416, "symmetry": "A", "relative_intensity": null, "raman_active": true, "kinetic_energy": "H 96%", "motion": "stretches N–H symmetrically"}, {"frequency_cm-1": 3417, "symmetry": "T", "relative_intensity": 2, "raman_active": true, "kinetic_energy": "H 96%", "motion": "stretches N–H symmetrically"}, {"frequency_cm-1": 3418, "symmetry": "T", "relative_intensity": 1, "raman_active": true, "kinetic_energy": "H 96%", "motion": "stretches N–H symmetrically"}, {"frequency_cm-1": 3419, "symmetry": "E", "relative_intensity": null, "raman_active": true, "kinetic_energy": "H 96%", "motion": "stretches N–H symmetrically"}, {"frequency_cm-1": 3494, "symmetry": "T", "relative_intensity": 0, "raman_active": true, "kinetic_energy": "H 92%", "motion": "stretches N–H antisymmetrically"}, {"frequency_cm-1": 3495, "symmetry": "T", "relative_intensity": 0, "raman_active": true, "kinetic_energy": "H 92%", "motion": "stretches N–H antisymmetrically"}, {"frequency_cm-1": 3495, "symmetry": "A", "relative_intensity": null, "raman_active": true, "kinetic_energy": "H 92%", "motion": "stretches N–H antisymmetrically"}, {"frequency_cm-1": 3496, "symmetry": "T", "relative_intensity": 0, "raman_active": true, "kinetic_energy": "H 92%", "motion": "stretches N–H antisymmetrically"}, {"frequency_cm-1": 3497, "symmetry": "E", "relative_intensity": null, "raman_active": true, "kinetic_energy": "H 92%", "motion": "stretches N–H antisymmetrically"}]}, "structure": {"cell": {"a": 10.472}, "sites": [["Li", "8a", 0.267, 0.267, 0.267], ["Li", "12b", 0.7304, 0, 0.25], ["Li", "12b", 0.9676, 0, 0.25], ["B", "8a", 0.1385, 0.1385, 0.1385], ["N", "24c", 0.1104, 0.3675, 0.8475], ["H", "8a", 0.0713, 0.0713, 0.0713], ["H", "24c", 0.0547, 0.4468, 0.8568], ["H", "24c", 0.0721, 0.3346, 0.3689], ["H", "24c", 0.1056, 0.1324, 0.2501]], "relaxed_in": "r²SCAN", "starting_structure": "a measured one from the Crystallography Open Database"}, "ground_state": {"method": "r²SCAN", "program": "dft", "energy_above_hull_meV_per_atom": 5, "magnetic_order": "none"}, "notes_on_the_results": {"notes": ["The Born charges, as means over directions and each element's atoms, are 0.93 for Li, 0.16 for B, −1.19 for N and −0.03 for H. A line's dipole needn't follow from the mean Born charges, since their principal values run from −1.58 to −0.97 for N and from −0.59 to 0.35 for H. A flat surface's strongest phonon polariton, at which the permittivity is −1, lies at 535 cm⁻¹, and most of its motion is that of lines of higher frequency than the one at 387 cm⁻¹.", "The remaining notes are on the crystal's structure and ground state.", "Its volume ends 6% smaller than in the measured structure from which it began, which is beyond the usual error."]}, "run_times": {"this_property": ["r²SCAN DFPT Γ-point phonons, permittivity and Born charges with their ground state (72 atoms, 3×3×3 k-mesh, further k-points of its own for the field's response): 2.5 min on 16 vCPUs (AMD EPYC)."]}}